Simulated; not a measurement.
{"formula": "BaCaVF7", "space_group": "P2_1/c", "property": "relaxed structure and formation energy", "method": {"name": "r²SCAN+U (U = 1 eV on V)", "program": "dft", "known_error": "On oxides and halides with a U in our tests, it missed measured formation enthalpies by 0.03 eV per atom and volumes by 1% on average. Its competing phases and elements may have used any of our builds. Put on one zero, their energies agreed within 0.13 meV per atom in nine of ten, but about one magnetic run in fifty ended in another state."}, "notes": ["A learned potential took the relaxation's first steps, and DFT finished it. No distortion of lower symmetry was looked for, except any that an order of spins or orbitals brings, so the crystal may be unstable against one.", "The hull is built from a list of measured and predicted phases of these elements, in the same method. Most of those were relaxed by a learned potential and then loosely by DFT, which in a few left the potential's cell as it was.", "The energies of the metals with a U, and of O₂, F₂ and Cl₂, each have a shift that is fitted to measured formation enthalpies.", "In our tests on fluorides of Cr and Co, the method favoured the metal's higher valence by about 0.2 eV per metal atom, which bears on the energy above the hull.", "A label such as F1 counts that element's sites, in the structure's order.", "The formation energy is relative to bcc Ba, fcc Ca, V's fitted energy and F₂'s fitted energy.", "Our list of phases has no other structure of this formula, so none was compared.", "The relaxed crystal is itself among the listed phases, one from the Materials Project.", "In our tests on five chlorides and bromides, the gap in r²SCAN with a U was up to 1.5 eV too narrow. We have tested no fluoride, whose gap may be several eV too narrow.", "r²SCAN+U can choose the wrong magnetic order, or give one to a crystal that really has none."], "caution": "Some of these results are doubtful; see the notes after them.", "structure": {"cell": {"a": 5.57, "b": 10.869, "c": 9.44, "beta": 92.04}, "sites": [["Ba", "4e", 0.2295, 0.1549, 0.476], ["Ca", "4e", 0.2174, 0.5731, 0.3642], ["V", "4e", 0.3036, 0.6532, 0.7051], ["F", "4e", 0.0246, 0.7371, 0.7726], ["F", "4e", 0.1047, 0.5206, 0.1458], ["F", "4e", 0.151, 0.5102, 0.6086], ["F", "4e", 0.2218, 0.7356, 0.5278], ["F", "4e", 0.4031, 0.5568, 0.8632], ["F", "4e", 0.4118, 0.1084, 0.8971], ["F", "4e", 0.4985, 0.7047, 0.2787]], "relaxed_in": "r²SCAN+U (U = 1 eV on V)", "before_relaxation": {"source": "a calculated one from the Alexandria database", "space_group": "P2_1/c", "cell": {"a": 5.716, "b": 10.979, "c": 9.655, "beta": 92.32}, "sites": [["Ba", "4e", 0.2284, 0.1532, 0.4764], ["Ca", "4e", 0.2128, 0.571, 0.3605], ["V", "4e", 0.3014, 0.653, 0.7024], ["F", "4e", 0.0223, 0.7378, 0.7697], ["F", "4e", 0.1019, 0.5205, 0.1445], ["F", "4e", 0.1521, 0.5075, 0.6106], ["F", "4e", 0.2117, 0.7306, 0.5237], ["F", "4e", 0.4047, 0.5572, 0.8625], ["F", "4e", 0.4105, 0.1083, 0.896], ["F", "4e", 0.4869, 0.7026, 0.2727]]}}, "values": {"formation_energy_eV_per_atom": -3.827, "energy_above_hull_meV_per_atom": 30, "band_gap_eV": 1.88, "gap_is_direct": true, "least_direct_gap_eV": 1.88, "density_g_per_cm3": 4.2, "volume_Å3_per_atom": 14.28, "magnetic_order": "ferromagnetic", "kind_of_order_is_decided_in_this_method": false, "net_moment_μB_per_formula_unit": 2.0, "dimensions_of_bonding": 3, "is_polar": false, "nearest_neighbours_Å": {"V–F": 1.89, "Ca–F": 2.21, "Ba–F": 2.6}, "neighbours": {"Ba": "11 F at 2.60 to 3.28 Å [2 more F at 3.92 to 4.03 Å]", "Ca": "7 F at 2.21 to 2.47 Å [1 more F at 3.03 Å]", "V": "6 F at 1.89 to 2.00 Å [VF₆ octahedron, angles 82 to 103°]", "F1 and F7": "1 V at 1.93 to 2.00 Å, 1 Ca at 2.29 to 2.47 Å and 2 Ba at 2.94 to 3.12 Å", "F2": "1 Ca at 2.21 Å and 2 Ba at 2.60 Å", "F3": "1 V at 1.98 Å and 2 Ca at 2.27 and 2.45 Å", "F4": "1 V at 1.94 Å, 1 Ca at 2.35 Å and 2 Ba at 2.78 and 3.28 Å", "F5": "1 V at 1.89 Å and 2 Ba at 2.72 and 2.73 Å", "F6": "1 V at 1.95 Å, 1 Ca at 2.27 Å and 1 Ba at 2.87 Å"}, "shortest_distances_of_other_pairs_Å": {"Ca–V": 3.35, "Ba–V": 3.79, "Ca–Ca": 3.93}, "lowest_mixture_of_other_formulas": [{"formula": "BaVF5", "space_group": "P2_12_12_1", "share_of_atoms": 0.7, "formation_energy_eV_per_atom": -3.684, "structure_is_by_analogy": true}, {"formula": "CaF2", "space_group": "Fm-3m", "share_of_atoms": 0.3, "formation_energy_eV_per_atom": -4.259, "structure_is_from": "the Materials Project"}], "energy_above_that_mixture_meV_per_atom": 30}, "notes_on_the_results": {"notes": ["The lowest orders that were compared lie within 1 meV per magnetic atom of each other, so in this method the crystal would order only below about 10 K, if at all, unless other pairs of spins couple more strongly.", "Through its 11 F, Ba shares a face with 1 V, edges with 4 Ba, 3 Ca and 2 V, and corners with 2 Ba, 3 Ca and 2 V. Through its 7 F, Ca shares edges with 3 Ba, 1 Ca and 2 V, and corners with 3 Ba and 2 V. Through its 6 F, V shares a face with 1 Ba, edges with 2 Ba and 2 Ca, and corners with 2 Ba and 2 Ca.", "The magnetic order is undecided, since the lowest states are too close to rank with confidence.", "Occupations of the d shells' natural orbitals, out of 1 for each spin, with U = 1 eV on V: V, majority 0.99 × 2, 0.22, 0.18, 0.12 and minority 0.19, 0.17, 0.10, 0.07 × 2.", "The electrons with a U may settle in several states, and this is the lowest that a search found in this cell.", "The band gap is direct, at Γ. Both edges of the gap belong to the majority spin."]}, "run_times": {"relaxation_and_ground_state": ["The learned potential PET-OMat, first guess at the structure, which DFT may not use (40 atoms): 12 s on 4 vCPUs (AMD EPYC).", "r²SCAN+U single point, 23 runs (spin-polarised): from 10 s (40 atoms, 12 k-points, light settings) to 1.8 min (40 atoms, 72 k-points) on 16 vCPUs, summing to 12 min.", "r²SCAN+U single point (40 atoms, 20 k-points, light settings): 34 s on 4 vCPUs (Intel Xeon).", "r²SCAN+U search for the lowest filling of the orbitals, 2 runs (40 atoms, 4 k-points, spin-polarised, light settings): 91 s to 9.3 min each on 4 vCPUs (Intel Xeon).", "r²SCAN+U relaxation (40 atoms, 20 k-points, spin-polarised, 7 steps): 55 s on 16 vCPUs (Intel Xeon).", "r²SCAN+U single point with band energies, 2 runs (40 atoms, 72 k-points, spin-polarised): 42 s (bands at 11 k-points) and 82 s (bands at 74 k-points) on 16 vCPUs (AMD EPYC).", "Together these used 4.8 vCPU-hours."]}}